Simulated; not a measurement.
{"formula": "ZnSb2O4", "space_group": "P4_2/mbc", "property": "effective masses", "method": {"name": "r²SCAN without spin–orbit coupling or phonons, as the bare bands' conductivity masses, averaged over each edge's carriers at 300 K", "program": "The DFT code and BoltzTraP2 26.3.1", "known_error": "In our tests against HSE06 with spin–orbit coupling, r²SCAN's mean masses were 8% off for the electrons of 12 semiconductors and 13% off for the holes of nine, which were mostly too light."}, "notes": ["A carrier's mass is the harmonic mean over directions.", "The distance to the next band is the least at one k-point, among the states within 0.1 eV of the edge.", "Coordinates of k are in the reciprocal axes of the conventional cell.", "The remaining notes are on the crystal's structure and ground state.", "The gap in r²SCAN is typically 20 to 30% too narrow, by our tests."], "caution": "Some of these results are doubtful; see the notes after them.", "values": {"electron_mass_mₑ": 1.5, "electron_masses_by_direction_mₑ": {"in the ab plane": 4.0, "along c": 0.64}, "electron_density_of_states_mass_mₑ": 4.0, "effective_density_of_conduction_states_at_300_K_per_cm3": 2e+20, "conduction_bottom_at": "Γ", "distance_to_the_next_conduction_band_eV": 0.0, "hole_mass_mₑ": 2.1, "hole_masses_by_direction_mₑ": {"in the ab plane": 2.4, "along c": 1.6}, "hole_density_of_states_mass_mₑ": 5.8, "effective_density_of_valence_states_at_300_K_per_cm3": 3.5e+20, "valence_top_at": "near k = (0.32, 0.32, 0)", "distance_to_the_next_valence_band_eV": 0.0}, "structure": {"cell": {"a": 8.559, "c": 5.949}, "sites": [["Zn", "4d", 0, 0.5, 0.25], ["Sb", "8h", 0.1633, 0.1782, 0], ["O", "8g", 0.1806, 0.6806, 0.25], ["O", "8h", 0.138, 0.4043, 0]], "relaxed_in": "r²SCAN", "starting_structure": "a measured one from the Crystallography Open Database"}, "ground_state": {"method": "r²SCAN", "program": "dft", "energy_above_hull_meV_per_atom": 0, "magnetic_order": "none"}, "notes_on_the_results": {"notes": ["HSE06 puts the valence top at M, so the holes' masses may differ from these.", "The remaining notes are on the crystal's structure and ground state.", "Learned potentials relaxed some other structures of this formula and put them higher, and DFT didn't calculate them, so one may still be lower."]}, "run_times": {"this_property": ["r²SCAN single point with band energies, 6 runs (28 atoms, 24 k-points): from 8 s (bands at 24 k-points) to 43 s (bands at 320 k-points) on 16 vCPUs (AMD EPYC), summing to 3.1 min.", "r²SCAN single point with band energies (28 atoms, 24 k-points, bands at 2 k-points): 12 s on 4 vCPUs (AMD EPYC).", "BoltzTraP2, band interpolation and Boltzmann transport (28 atoms, 9 bands, 622 irreducible k-points): 25 s on 4 vCPUs (AMD EPYC).", "Together these used 53 vCPU-minutes."]}}